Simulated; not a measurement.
{"series": "Responses to fields and strains: AlN with 6 X on cation sites and 6 Si on cation sites, in a cell of 48 formula units, stress-free", "what_changes": "the element X", "about": "These values are gathered from the members' own records, and the series may have further members that aren't given here. A pair of members is compared in the methods that have both. The methods disagree on it if two put it in opposite orders, each by more than any stated margin, and it's otherwise too close to tell if one is within that margin. Signs are counted likewise. A percentage is null where the mean size is within the margin. Agreement between methods doesn't show that they're right.", "quantities": [{"quantity": "the wurtzite phase's static permittivity along c", "methods_and_checks": ["DFT, for one domain at 0 K, from structures that the learned potential PET-MAD proposed. Each functional has its own relaxations. Against measurements, the static permittivity of stress-free cells in r²SCAN+rVV10 had errors of −35 to +15% (9 values) in AlN and its alloys."], "members": [{"member": "Mg", "r²SCAN+rVV10": 9.37, "r²SCAN": 9.4, "PBEsol": 10.06, "LDA": 9.79, "HSE06": 9.36}, {"member": "Ca", "r²SCAN+rVV10": 9.89, "r²SCAN": 9.92, "PBEsol": 10.6, "LDA": 10.34, "HSE06": 9.82}, {"member": "Zn", "r²SCAN+rVV10": 9.66, "r²SCAN": 9.71, "PBEsol": 10.36, "LDA": 10.06, "HSE06": 9.63}, {"member": "Be", "r²SCAN+rVV10": 9.96, "r²SCAN": 10.02, "PBEsol": 10.57, "LDA": 10.27, "HSE06": 9.95}, {"member": "Sr", "r²SCAN+rVV10": 10.23, "r²SCAN": 10.3, "PBEsol": 11.01, "LDA": 10.72, "HSE06": 10.22}], "agreement": {"margin": 0.05, "all methods": {"on_each_member's_sign": {"agree": 5, "disagree": 0}, "on_each_pair's_order": {"agree": 9, "disagree": 1}}, "r²SCAN against r²SCAN+rVV10": {"on_each_member's_sign": {"agree": 5, "disagree": 0}, "on_each_pair's_order": {"agree": 10, "disagree": 0}, "mean_difference": 0.048, "mean_absolute_difference_as_percent_of_the_mean_size": 0.5, "mean_absolute_difference_in_changes_between_members_as_percent_of_their_mean_size": 5.4}, "PBEsol against r²SCAN+rVV10": {"on_each_member's_sign": {"agree": 5, "disagree": 0}, "on_each_pair's_order": {"agree": 9, "disagree": 0, "too_close_to_tell": 1}, "mean_difference": 0.698, "mean_absolute_difference_as_percent_of_the_mean_size": 7.1, "mean_absolute_difference_in_changes_between_members_as_percent_of_their_mean_size": 17.8}, "LDA against r²SCAN+rVV10": {"on_each_member's_sign": {"agree": 5, "disagree": 0}, "on_each_pair's_order": {"agree": 9, "disagree": 1}, "mean_difference": 0.414, "mean_absolute_difference_as_percent_of_the_mean_size": 4.2, "mean_absolute_difference_in_changes_between_members_as_percent_of_their_mean_size": 20.3}, "HSE06 against r²SCAN+rVV10": {"on_each_member's_sign": {"agree": 5, "disagree": 0}, "on_each_pair's_order": {"agree": 10, "disagree": 0}, "mean_difference": -0.026, "mean_absolute_difference_as_percent_of_the_mean_size": 0.3, "mean_absolute_difference_in_changes_between_members_as_percent_of_their_mean_size": 6.9}}}, {"quantity": "the wurtzite phase's e33, in C/m²", "methods_and_checks": ["DFT, for one domain at 0 K, from structures that the learned potential PET-MAD proposed. Each functional has its own relaxations. Against measurements, the constants e of stress-free cells in r²SCAN+rVV10 had errors of −13 to +24% (14 values) in AlN and its alloys."], "members": [{"member": "Mg", "r²SCAN+rVV10": 1.48, "r²SCAN": 1.43, "PBEsol": 1.55, "LDA": 1.62, "HSE06": 1.49}, {"member": "Ca", "r²SCAN+rVV10": 1.42, "r²SCAN": 1.36, "PBEsol": 1.49, "LDA": 1.57, "HSE06": 1.41}, {"member": "Zn", "r²SCAN+rVV10": 1.27, "r²SCAN": 1.22, "PBEsol": 1.35, "LDA": 1.41, "HSE06": 1.29}, {"member": "Be", "r²SCAN+rVV10": 1.26, "r²SCAN": 1.18, "PBEsol": 1.4, "LDA": 1.49, "HSE06": 1.28}, {"member": "Sr", "r²SCAN+rVV10": 1.06, "r²SCAN": 1.0, "PBEsol": 1.16, "LDA": 1.23, "HSE06": 1.07}], "agreement": {"margin": 0.015, "all methods": {"on_each_member's_sign": {"agree": 5, "disagree": 0}, "on_each_pair's_order": {"agree": 9, "disagree": 1}}, "r²SCAN against r²SCAN+rVV10": {"on_each_member's_sign": {"agree": 5, "disagree": 0}, "on_each_pair's_order": {"agree": 9, "disagree": 0, "too_close_to_tell": 1}, "mean_difference": -0.06, "mean_absolute_difference_as_percent_of_the_mean_size": 4.6, "mean_absolute_difference_in_changes_between_members_as_percent_of_their_mean_size": 7.0}, "PBEsol against r²SCAN+rVV10": {"on_each_member's_sign": {"agree": 5, "disagree": 0}, "on_each_pair's_order": {"agree": 9, "disagree": 0, "too_close_to_tell": 1}, "mean_difference": 0.092, "mean_absolute_difference_as_percent_of_the_mean_size": 7.1, "mean_absolute_difference_in_changes_between_members_as_percent_of_their_mean_size": 17.0}, "LDA against r²SCAN+rVV10": {"on_each_member's_sign": {"agree": 5, "disagree": 0}, "on_each_pair's_order": {"agree": 9, "disagree": 0, "too_close_to_tell": 1}, "mean_difference": 0.166, "mean_absolute_difference_as_percent_of_the_mean_size": 12.8, "mean_absolute_difference_in_changes_between_members_as_percent_of_their_mean_size": 21.0}, "HSE06 against r²SCAN+rVV10": {"on_each_member's_sign": {"agree": 5, "disagree": 0}, "on_each_pair's_order": {"agree": 9, "disagree": 0, "too_close_to_tell": 1}, "mean_difference": 0.01, "mean_absolute_difference_as_percent_of_the_mean_size": 1.1, "mean_absolute_difference_in_changes_between_members_as_percent_of_their_mean_size": 7.0}}}, {"quantity": "the wurtzite phase's d33 with its plane clamped, in pm/V", "methods_and_checks": ["DFT, for one domain at 0 K, from structures that the learned potential PET-MAD proposed. Each functional has its own relaxations. Against measurements, the constants d of stress-free cells in r²SCAN+rVV10 had errors of −22 to +28% (9 values) in AlN and its alloys."], "members": [{"member": "Mg", "r²SCAN+rVV10": 4.2, "r²SCAN": 4.05, "PBEsol": 4.78, "LDA": 4.77, "HSE06": 4.25}, {"member": "Ca", "r²SCAN+rVV10": 4.45, "r²SCAN": 4.3, "PBEsol": 5.08, "LDA": 5.12, "HSE06": 4.45}, {"member": "Zn", "r²SCAN+rVV10": 3.32, "r²SCAN": 3.2, "PBEsol": 3.78, "LDA": 3.76, "HSE06": 3.41}, {"member": "Be", "r²SCAN+rVV10": 3.32, "r²SCAN": 3.15, "PBEsol": 4.0, "LDA": 4.04, "HSE06": 3.43}, {"member": "Sr", "r²SCAN+rVV10": 3.26, "r²SCAN": 3.13, "PBEsol": 3.86, "LDA": 3.87, "HSE06": 3.33}], "agreement": {"margin": 0.05, "all methods": {"on_each_member's_sign": {"agree": 5, "disagree": 0}, "on_each_pair's_order": {"agree": 7, "disagree": 1, "too_close_to_tell": 2}}, "r²SCAN against r²SCAN+rVV10": {"on_each_member's_sign": {"agree": 5, "disagree": 0}, "on_each_pair's_order": {"agree": 8, "disagree": 0, "too_close_to_tell": 2}, "mean_difference": -0.144, "mean_absolute_difference_as_percent_of_the_mean_size": 3.9, "mean_absolute_difference_in_changes_between_members_as_percent_of_their_mean_size": 3.7}, "PBEsol against r²SCAN+rVV10": {"on_each_member's_sign": {"agree": 5, "disagree": 0}, "on_each_pair's_order": {"agree": 8, "disagree": 1, "too_close_to_tell": 1}, "mean_difference": 0.59, "mean_absolute_difference_as_percent_of_the_mean_size": 15.9, "mean_absolute_difference_in_changes_between_members_as_percent_of_their_mean_size": 15.0}, "LDA against r²SCAN+rVV10": {"on_each_member's_sign": {"agree": 5, "disagree": 0}, "on_each_pair's_order": {"agree": 8, "disagree": 1, "too_close_to_tell": 1}, "mean_difference": 0.602, "mean_absolute_difference_as_percent_of_the_mean_size": 16.2, "mean_absolute_difference_in_changes_between_members_as_percent_of_their_mean_size": 20.2}, "HSE06 against r²SCAN+rVV10": {"on_each_member's_sign": {"agree": 5, "disagree": 0}, "on_each_pair's_order": {"agree": 9, "disagree": 0, "too_close_to_tell": 1}, "mean_difference": 0.064, "mean_absolute_difference_as_percent_of_the_mean_size": 1.7, "mean_absolute_difference_in_changes_between_members_as_percent_of_their_mean_size": 8.0}}}, {"quantity": "the wurtzite phase's thickness coupling kt², in %", "methods_and_checks": ["DFT, for one domain at 0 K, from structures that the learned potential PET-MAD proposed. Each functional has its own relaxations. Against measurements, the coupling of stress-free cells in r²SCAN+rVV10 had errors of −4 to +94% (7 values) in AlN and its alloys."], "members": [{"member": "Mg", "r²SCAN+rVV10": 7.0, "r²SCAN": 6.5, "PBEsol": 7.7, "LDA": 8.2, "HSE06": 7.1}, {"member": "Ca", "r²SCAN+rVV10": 6.7, "r²SCAN": 6.2, "PBEsol": 7.5, "LDA": 8.1, "HSE06": 6.7}, {"member": "Zn", "r²SCAN+rVV10": 4.7, "r²SCAN": 4.3, "PBEsol": 5.3, "LDA": 5.6, "HSE06": 4.9}, {"member": "Be", "r²SCAN+rVV10": 4.5, "r²SCAN": 4.0, "PBEsol": 5.7, "LDA": 6.2, "HSE06": 4.8}, {"member": "Sr", "r²SCAN+rVV10": 3.7, "r²SCAN": 3.3, "PBEsol": 4.4, "LDA": 4.8, "HSE06": 3.8}], "agreement": {"margin": 0.15, "all methods": {"on_each_member's_sign": {"agree": 5, "disagree": 0}, "on_each_pair's_order": {"agree": 8, "disagree": 1, "too_close_to_tell": 1}}, "r²SCAN against r²SCAN+rVV10": {"on_each_member's_sign": {"agree": 5, "disagree": 0}, "on_each_pair's_order": {"agree": 10, "disagree": 0}, "mean_difference": -0.46, "mean_absolute_difference_as_percent_of_the_mean_size": 8.6, "mean_absolute_difference_in_changes_between_members_as_percent_of_their_mean_size": 3.4}, "PBEsol against r²SCAN+rVV10": {"on_each_member's_sign": {"agree": 5, "disagree": 0}, "on_each_pair's_order": {"agree": 9, "disagree": 1}, "mean_difference": 0.8, "mean_absolute_difference_as_percent_of_the_mean_size": 15.0, "mean_absolute_difference_in_changes_between_members_as_percent_of_their_mean_size": 14.8}, "LDA against r²SCAN+rVV10": {"on_each_member's_sign": {"agree": 5, "disagree": 0}, "on_each_pair's_order": {"agree": 8, "disagree": 1, "too_close_to_tell": 1}, "mean_difference": 1.26, "mean_absolute_difference_as_percent_of_the_mean_size": 23.7, "mean_absolute_difference_in_changes_between_members_as_percent_of_their_mean_size": 21.6}, "HSE06 against r²SCAN+rVV10": {"on_each_member's_sign": {"agree": 5, "disagree": 0}, "on_each_pair's_order": {"agree": 9, "disagree": 0, "too_close_to_tell": 1}, "mean_difference": 0.14, "mean_absolute_difference_as_percent_of_the_mean_size": 2.6, "mean_absolute_difference_in_changes_between_members_as_percent_of_their_mean_size": 8.0}}}, {"quantity": "the wurtzite phase's C33, in GPa", "methods_and_checks": ["DFT, for one domain at 0 K, from structures that the learned potential PET-MAD proposed. Each functional has its own relaxations. Against measurements, the stiffness of stress-free cells in r²SCAN+rVV10 had errors of −16 to +14% (19 values) in AlN and its alloys."], "members": [{"member": "Mg", "r²SCAN+rVV10": 353.0, "r²SCAN": 352.0, "PBEsol": 325.0, "LDA": 341.0, "HSE06": 350.0}, {"member": "Ca", "r²SCAN+rVV10": 318.0, "r²SCAN": 317.0, "PBEsol": 294.0, "LDA": 307.0, "HSE06": 316.0}, {"member": "Zn", "r²SCAN+rVV10": 383.0, "r²SCAN": 381.0, "PBEsol": 356.0, "LDA": 375.0, "HSE06": 378.0}, {"member": "Be", "r²SCAN+rVV10": 378.0, "r²SCAN": 375.0, "PBEsol": 351.0, "LDA": 368.0, "HSE06": 374.0}, {"member": "Sr", "r²SCAN+rVV10": 324.0, "r²SCAN": 321.0, "PBEsol": 301.0, "LDA": 317.0, "HSE06": 320.0}], "agreement": {"margin": 1.5, "all methods": {"on_each_member's_sign": {"agree": 5, "disagree": 0}, "on_each_pair's_order": {"agree": 10, "disagree": 0}}, "r²SCAN against r²SCAN+rVV10": {"on_each_member's_sign": {"agree": 5, "disagree": 0}, "on_each_pair's_order": {"agree": 10, "disagree": 0}, "mean_difference": -2.0, "mean_absolute_difference_as_percent_of_the_mean_size": 0.6, "mean_absolute_difference_in_changes_between_members_as_percent_of_their_mean_size": 3.3}, "PBEsol against r²SCAN+rVV10": {"on_each_member's_sign": {"agree": 5, "disagree": 0}, "on_each_pair's_order": {"agree": 10, "disagree": 0}, "mean_difference": -25.8, "mean_absolute_difference_as_percent_of_the_mean_size": 7.3, "mean_absolute_difference_in_changes_between_members_as_percent_of_their_mean_size": 7.1}, "LDA against r²SCAN+rVV10": {"on_each_member's_sign": {"agree": 5, "disagree": 0}, "on_each_pair's_order": {"agree": 10, "disagree": 0}, "mean_difference": -9.6, "mean_absolute_difference_as_percent_of_the_mean_size": 2.7, "mean_absolute_difference_in_changes_between_members_as_percent_of_their_mean_size": 7.1}, "HSE06 against r²SCAN+rVV10": {"on_each_member's_sign": {"agree": 5, "disagree": 0}, "on_each_pair's_order": {"agree": 10, "disagree": 0}, "mean_difference": -3.6, "mean_absolute_difference_as_percent_of_the_mean_size": 1.0, "mean_absolute_difference_in_changes_between_members_as_percent_of_their_mean_size": 3.8}}}]}